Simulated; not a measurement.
{"formula": "Mg2TiO4", "space_group": "P4_122", "property": "surface energy and band edges", "of": {"face": "(0 0 1)", "terminations": ["half a plane of Mg, with O at 0.91 Å beneath it as cut", "half a plane of Mg, with O at 0.91 Å beneath it as cut"]}, "method": {"name": "r²SCAN on a slab, with HSE06 for the band edges that are marked so", "program": "dft", "known_error": "In our tests on ten faces, ionisation energies were on average 0.4 eV off in HSE06 and 0.8 in r²SCAN, and up to 1.1 and 1.7 too low (MgO), and seven faces' affinities 0.3 and 0.4 eV off on average, and up to 0.9 and 1.2; the surface energy is untested."}, "notes": ["The band edges are the crystal's own, and leave out the face's states in the gap, which either side may hold.", "The cut leaves half of one plane on each side, and a face that ends in a whole plane can have very different values.", "The cut breaks 11.2 Mg–O (1.98 to 2.09 Å) and 5.6 Ti–O (1.97 Å) bonds per nm², for the two new faces together.", "The slab's two sides end in the same planes, but their atoms may lie differently, so its energy and stress are their means, and any pair of numbers has one for each.", "The slab is bare and stoichiometric. A learned potential (PET-OMat) chose its cut and starting positions, from which r²SCAN relaxed it, with its middle held. A reconstruction may have been missed.", "The remaining notes are on the crystal's structure and ground state.", "In a wide-gap oxide of Ti, V, Nb, Ta, Mo or W, the gap in r²SCAN is typically 0 to 15% below the measured edge of absorption, by our tests."], "caution": "Some of these results are doubtful; see the notes after them.", "values": {"mean_surface_energy_J_per_m2": 1.2, "ionisation_energy_eV": [6.5, 6.43], "electron_affinity_eV": [2.53, 2.47], "ionisation_energy_hse06_eV": [7.23, 7.16], "electron_affinity_hse06_eV": [2.0, 1.93], "filled_surface_states_above_valence_top_eV": 0.35, "mean_tensile_surface_stress_averaged_over_directions_N_per_m": 1.4, "outer_atoms_move_out_from_slab_middle_A": [{"Mg": -0.76}, {"Mg": -1.14}]}, "structure": {"cell": {"a": 5.978, "c": 8.395}, "sites": [["Mg", "4a", 0, 0.2484, 0], ["Mg", "4c", 0.2521, 0.2521, 0.375], ["Ti", "4b", 0.5, 0.2365, 0], ["O", "8d", 0.0265, 0.2627, 0.7523], ["O", "8d", 0.2607, 0.4831, 0.9834]], "relaxed_in": "r²SCAN", "starting_structure": "a calculated one from the Materials Cloud three-dimensional crystals database, as copied in the data set Massive Atomic Diversity", "slab": {"atoms": 168, "thickness_A": 25.2, "surface_cell": {"a": 5.98, "b": 11.96, "gamma": 90.0}}}, "ground_state": {"method": "r²SCAN", "program": "dft", "energy_above_hull_meV_per_atom": 5, "magnetic_order": "none"}, "notes_on_the_results": {"notes": ["Relaxing forms new Mg–O bonds of 2.02 Å in place of severed ones.", "It moves Mg atoms by up to 1.8 Å, so the values are of a face that has rearranged, and may no longer end as it was cut.", "Another cut of this face gives 1.26 J/m²."]}, "run_times": {"this_property": ["The learned potential PET-OMat, first guess at the structure, which DFT may not use (28 atoms): 8 s on 4 vCPUs (Intel Xeon).", "The learned potential PET-OMat, screening and relaxations of candidate slabs, 4 runs: from 2.4 min (at most 128 atoms, 1 face) to 13 min (at most 128 atoms, 9 faces) on 16 vCPUs (AMD EPYC), summing to 23 min.", "r²SCAN single point, 19 runs: from 21 s (56 atoms, 6 k-points, cell with vacuum) to 14 min (168 atoms, 8 k-points, cell with vacuum) on 16 vCPUs, summing to 49 min.", "r²SCAN single point, 3 runs: from 10 s (28 atoms, 54 k-points) to 24 s (56 atoms, 3×3×3 k-mesh) on 4 vCPUs (AMD EPYC), summing to 48 s.", "r²SCAN relaxation in a fixed cell, 10 runs (cell with vacuum): from 81 s (56 atoms, 6 k-points, 4 steps) to 42 min (168 atoms, 6 k-points, 8 steps) on 16 vCPUs (AMD EPYC), summing to 94 min.", "r²SCAN single point with band energies, 5 runs (cell with vacuum): from 5.6 min (84 atoms, 12 k-points, bands at 29 k-points) to 49 min (168 atoms, 9 k-points, bands at 16 k-points) on 16 vCPUs (AMD EPYC), summing to 1.8 h.", "r²SCAN single point with band energies (28 atoms, 32 k-points, bands at 1 k-point): 9 s on 4 vCPUs (AMD EPYC).", "HSE06 single point, 4 runs: from 30 s (28 atoms, 32 k-points) to 47 min (84 atoms, 4 k-points, cell with vacuum) on 16 vCPUs (AMD EPYC), summing to 72 min.", "HSE06 single point, 2 runs (112 atoms, cell with vacuum): 22 min (4 k-points) and 48 min (6 k-points) on 32 vCPUs (AMD EPYC).", "Together these used 130 vCPU-hours.", "These runs were for 5 cuts of its faces together."]}}